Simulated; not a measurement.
{"formula": "AgBiCr2O8", "space_group": "I-4", "property": "band gap", "method": {"name": "HSE06, without phonons or spin–orbit coupling, but for the values that name the coupling", "program": "dft", "known_error": "We have no test on chromates, and in our tests on 35 oxides of other early transition metals with wide gaps, HSE06 lay 1.0 eV above the measured edge of absorption on average."}, "notes": ["The chromate ion also absorbs light below this gap, by an excitation within the ion, so the gap is no edge of absorption.", "HSE06's band edges were sought on its k-mesh, at points where the ground state's bands lie at or near their edges, and where its own levels pointed to a narrower gap. So a place that symmetry doesn't fix is usually taken from those bands, and is only rough.", "The change that spin–orbit coupling makes to the gap is from HSE06 made self-consistent with it.", "Coordinates of k are in the reciprocal axes of the conventional cell."], "structure": {"cell": {"a": 5.068, "c": 11.632}, "sites": [["Ag", "2a", 0, 0, 0], ["Bi", "2c", 0, 0.5, 0.25], ["Cr", "2b", 0, 0, 0.5], ["Cr", "2d", 0, 0.5, 0.75], ["O", "8g", 0.1232, 0.2399, 0.4202], ["O", "8g", 0.1296, 0.7436, 0.8258]], "relaxed_in": "r²SCAN", "starting_structure": "a measured one from the Crystallography Open Database"}, "values": {"band_gap_eV": 2.54, "gap_type": "indirect, but nearly direct", "valence_top_at": "near k = (0.12, 0.37, 0)", "conduction_bottom_at": "near k = (0.04, 0.46, 0)", "least_direct_gap_eV": 2.55, "least_direct_gap_at": "near k = (0.04, 0.46, 0)", "band_gap_with_spin_orbit_eV": 2.28, "least_direct_gap_with_spin_orbit_eV": 2.3}, "ground_state": {"method": "r²SCAN", "program": "dft", "energy_above_hull_meV_per_atom": 0, "band_gap_eV": 1.56, "band_gap_with_spin_orbit_eV": 1.35, "magnetic_order": "none"}, "notes_on_the_results": {"notes": ["At their nearest, the two edges' k-points lie 0.15 Å⁻¹ apart."]}, "run_times": {"this_property": ["HSE06 single point with band energies, 2 runs (12 atoms): 23 s (32 k-points, bands at 4 k-points) and 63 s (75 k-points, bands at 5 k-points) on 16 vCPUs (AMD EPYC).", "HSE06+SOC single point with band energies (12 atoms, 32 k-points, bands at 4 k-points): 3.8 min on 16 vCPUs (AMD EPYC).", "Together these used 83 vCPU-minutes."]}}